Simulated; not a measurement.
{"formula": "Hg3OsF6", "space_group": "C2/m", "property": "relaxed structure and formation energy", "method": {"name": "r²SCAN+rVV10", "program": "dft", "known_error": "On layered crystals in our tests, it missed measured formation enthalpies by 0.08 eV per atom and volumes by 1.9% on average; but in 131 F-rich crystals, r²SCAN+rVV10, mostly without a U, made every volume smaller than the measured one, by 6% on average. Its competing phases and elements may have used any of our builds. Put on one zero, their energies agreed within 0.13 meV per atom in nine of ten, but about one magnetic run in fifty ended in another state."}, "notes": ["A learned potential took the relaxation's first steps, and DFT finished it. No distortion of lower symmetry was looked for, except any that an order of spins or orbitals brings, so the crystal may be unstable against one.", "The values with spin–orbit coupling rest on a further run, with no atom moved and the spins started along c. All the others leave it out.", "The hull is built from a list of measured and predicted phases of these elements, in the same method. Most of those were relaxed by a learned potential and then loosely by DFT, which in a few left the potential's cell as it was.", "In our tests the cohesive energies of 22 transition metals missed by 0.4 eV per atom on average, and a compound carries its elements' errors in proportion.", "The states at the Fermi level are averaged over about 0.1 eV.", "A label such as Hg1 counts that element's sites, in the structure's order.", "The formation energy is relative to solid Hg, hcp Os and F₂ molecules.", "Our list of phases has no other structure of this formula, so none was compared.", "Without a U, r²SCAN+rVV10 can turn an insulating oxide or halide with moments into a metal.", "The magnetic orders were compared without spin–orbit coupling, which is strong on Os, and can change which is lowest.", "r²SCAN+rVV10 can give a metal moments that are too large, or that the real one lacks, and can choose the wrong order."], "caution": "Some of these results are doubtful; see the notes after them.", "values": {"formation_energy_eV_per_atom": -1.538, "energy_above_hull_meV_per_atom": 26, "cohesive_energy_eV_per_atom": 3.15, "band_gap_eV": 0.0, "states_at_fermi_level_per_eV_per_atom": 0.09, "unenhanced_sommerfeld_coefficient_mJ_per_K2_per_mol_of_atoms": 0.21, "density_g_per_cm3": 9.32, "volume_Å3_per_atom": 16.14, "magnetic_order": "antiferromagnetic", "kind_of_order_is_decided_in_this_method": false, "net_moment_μB_per_formula_unit": 0.0, "formation_energy_with_spin_orbit_eV_per_atom": -1.538, "band_gap_with_spin_orbit_eV": 0.0, "states_at_fermi_level_with_spin_orbit_per_eV_per_atom": 0.1, "dimensions_of_bonding": 2, "is_polar": false, "nearest_neighbours_Å": {"Os–F": 1.89, "Hg–Hg": 2.88}, "neighbours": {"Hg1": "6 Hg (2 at 2.88 and 4 at 2.92 Å)", "Hg2": "6 Hg (2 at 2.88 and 4 at 2.92 Å)", "Os": "6 F at 1.89 Å [OsF₆ octahedron]", "F1": "1 Os at 1.89 Å", "F2": "1 Os at 1.89 Å"}, "shortest_distances_of_other_pairs_Å": {"Hg–Os": 3.69}, "lowest_mixture_of_other_formulas": [{"formula": "Hg2OsF6", "space_group": "Cmmm", "share_of_atoms": 0.675, "formation_energy_eV_per_atom": -1.705, "structure_is_from": "Alexandria"}, {"formula": "HgF", "space_group": "I4/mmm", "share_of_atoms": 0.3, "formation_energy_eV_per_atom": -1.377, "structure_is_from": "the Materials Project"}, {"formula": "Os", "share_of_atoms": 0.025}], "energy_above_that_mixture_meV_per_atom": 26}, "structure": {"cell": {"a": 5.072, "b": 8.645, "c": 7.373, "beta": 93.36}, "sites": [["Hg", "2a", 0, 0, 0], ["Hg", "4g", 0, 0.3333, 0], ["Os", "2c", 0, 0, 0.5], ["F", "4i", 0.2887, 0, 0.3488], ["F", "8j", 0.1617, 0.1524, 0.6533]], "relaxed_in": "r²SCAN+rVV10", "before_relaxation": {"source": "a calculated one from the Alexandria database", "space_group": "P-31m", "cell": {"a": 5.276, "c": 7.62}, "sites": [["Hg", "1a", 0, 0, 0], ["Hg", "2c", "1/3", "2/3", 0], ["Os", "1b", 0, 0, 0.5], ["F", "6k", 0.2913, 0, 0.3493]]}}, "notes_on_the_results": {"notes": ["The crystal's relaxation began in space group P-31m with 10 atoms in the primitive cell, and didn't keep that symmetry.", "The strongest bonds, judged by their lengths, form layers and separate OsF₆ groups, and the shortest contact between those is Hg–F at 2.88 Å.", "The magnetic order is undecided, since the lowest states are too close to rank with confidence."]}, "run_times": {"relaxation_and_ground_state": ["The learned potential PET-MAD, first guess at the structure, which DFT may not use (10 atoms): 12 s on 4 vCPUs (AMD EPYC).", "r²SCAN+rVV10 single point, 3 runs (10 atoms): from 11 s (144 k-points, spin-polarised, light settings) to 17 s (81 k-points, spin-polarised) on 4 vCPUs (Intel Xeon), summing to 40 s.", "r²SCAN+rVV10 single point, 5 runs (20 atoms, spin-polarised): from 12 s (72 k-points, light settings) to 85 s (324 k-points) on 16 vCPUs (Intel Xeon), summing to 2.3 min.", "r²SCAN+rVV10 relaxation, 6 runs (spin-polarised): from 19 s (10 atoms, 294 k-points, 8 steps) to 4.3 min (20 atoms, 324 k-points, 20 steps) on 16 vCPUs (Intel Xeon), summing to 7.9 min.", "r²SCAN+rVV10 single point with band energies (20 atoms, 324 k-points, bands at 221 k-points, spin-polarised): 2.5 min on 16 vCPUs (Intel Xeon).", "r²SCAN+rVV10 single point with density of states (20 atoms, 60 k-points, 480-point k-mesh for the density of states, spin-polarised): 43 s on 16 vCPUs (Intel Xeon).", "r²SCAN+rVV10+SOC single point with density of states (20 atoms, 60 k-points, 480-point k-mesh for the density of states): 93 s on 16 vCPUs (Intel Xeon).", "Together these used 4.1 vCPU-hours."]}}